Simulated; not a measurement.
{"property": "binding energies and charge levels of a defect pair", "host": "4H-SiC", "formula": "SiC", "space_group": "P6_3mc", "defect": "Sc on a site of Si next to a vacancy of C", "symbol": "Sc_Si–v_C", "method": "The defects' values and the gaps are calculated by DFT, and not measured. The main ones are the hybrid HSE06's, with r²SCAN's beside them where those were obtained. The program is the DFT code, a plane-wave PAW code, at 420 eV, with one mean-value k-point in each supercell. In every functional the cell is held at r²SCAN's lattice, and the host's sites and the distances between them are r²SCAN's. At each charge r²SCAN relaxed many starts in the small cell (sites, bonds made or broken, spins and random moves), and the best of those in the main cell. HSE06 then relaxed the best few at the charges that might be stable, with further starts where a carrier might settle on one atom. In the main cell the lowest states' energies add r²SCAN's change from that k-point to a 2×2×2 mesh. Charged cells have Kumagai and Oba's correction (Phys. Rev. B 89, 195205), by our own code, with the static permittivity. Band edges are the perfect crystal's in the same functional, a hybrid's from a coarse mesh plus r²SCAN's change to a fine one, and they aren't shifted to the measured gap. As a check of the size, r²SCAN's lowest structures were relaxed again in the large cell. There is no spin–orbit coupling, dispersion term or vibrational energy. Each run's spin is collinear and fixed. Open shells with no net spin were tried only on dangling bonds in a covalent crystal, or where some moments had turned over by themselves. Holes on separate anions were mostly tried only with parallel spins, so their net spin is undecided.", "known_error": "Against 60 measured levels of pairs, most of them in Si and none a deep one in an oxide, this method's HSE06 missed by 0.09 eV on average and by at most 0.42, so close levels or spins may be in the wrong order, and 14 of the 60 came out metastable or at or beyond a band's edge. Against 18 measured binding energies HSE06 missed by 0.21 eV on average and by at most 0.74, nearly always binding too strongly. Other functionals' values weren't checked against measurements. Levels in wide-gap oxides and nitrides are probably less sure, since they move with the share of exact exchange. The large cell moved about 95% of r²SCAN's levels and bindings by 0.09 eV or less, though it tends to move a layered host's further. Searching 61 defects again, with three times the random moves, found a lower state in HSE06 for 5 of them, by 0.2 to 0.5 eV, and at 7 of 183 stable charges.", "definitions": "The two parts are nearest neighbours of their kinds of site, and an interstitial lies beside its partner or on an atom beside it. A binding energy is the separate parts' energy less the pair's, so it's positive where they attract. At a fixed charge the parts share it in the cheapest way that their counted states allow, which may leave a hole (h⁺) or an electron (e⁻) to the crystal. At a given Fermi level each has its own stable charge, and electrons come and go at that level. A neutral defect is the lowest of its neutral state and its charged ones with their carriers given to the crystal, at the band's edge or self-trapped. Each charge has the lowest sites, shape and spin that were found for it, so a level may join states on unlike sites. Levels are thermodynamic. Stable charges, structures and unlabelled values are HSE06's. A level at or just beyond an edge is of a localised state, and may lie inside the real gap, above all where HSE06's is too narrow. Another functional's values are for the same charges, from its own valence band, and may lie outside its own gap. They're left out where no such state was obtained in it, or its lowest isn't counted. A state isn't counted if a carrier has over 30% of its weight spread on the far half of the atoms, so shallow, hydrogen-like levels are missing, and such a donor or acceptor shows as charged across the gap. Nor is one in which the host breaks down at an extreme charge, by joining its anions with more holes than the parts bring or by further atoms leaving their sites, though most that have a milder charge's shape do count, as do most pairs with v_O at +2. Such states weren't searched in full. A state's energy is its cell's less the perfect cell's, with its electrons exchanged at the valence band's top and no reservoir for its atoms. Its nearest atoms are in Å from its middle. An atom's moment is the spin in its share of the cell, which can be a neighbour's dangling bond's. A small v is a vacancy.", "notes_with_values_in_HSE06_unless_they_name_another_method": ["Some of these results are doubtful; see the notes after them."], "band_gap_eV": {"HSE06": 3.14, "r2SCAN": 2.6}, "binding_energies": {"at_fixed_charge": [{"reaction": "Sc_Si(-1) + v_C(+2) → Sc_Si–v_C(+1)", "binding_eV": {"HSE06": 2.52, "r2SCAN": 2.53, "r2SCAN_in_the_large_cell": 2.49}}, {"reaction": "Sc_Si(-1) + v_C(+1) → Sc_Si–v_C(0)", "binding_eV": {"HSE06": 2.65, "r2SCAN": 2.61, "r2SCAN_in_the_large_cell": 2.57}}, {"reaction": "Sc_Si(-1) + v_C(0) → Sc_Si–v_C(-1)", "binding_eV": {"HSE06": 2.37, "r2SCAN": 2.37, "r2SCAN_in_the_large_cell": 2.31}}, {"reaction": "Sc_Si(-1) + v_C(-1) → Sc_Si–v_C(-2)", "binding_eV": {"HSE06": 2.39, "r2SCAN": 2.32, "r2SCAN_in_the_large_cell": 2.3}}], "by_fermi_level_in_HSE06": [{"fermi_level": "the valence band's top", "reaction": "Sc_Si(0) + v_C(+2) + e⁻ → Sc_Si–v_C(+1)", "binding_eV": {"HSE06": 2.05}}, {"fermi_level": "mid-gap", "reaction": "Sc_Si(-1) + v_C(+2) + e⁻ → Sc_Si–v_C(0)", "binding_eV": {"HSE06": 2.56}}, {"fermi_level": "the conduction band's bottom", "reaction": "Sc_Si(-1) + v_C(-2) → Sc_Si–v_C(-2) + e⁻", "binding_eV": {"HSE06": 1.99}}], "between_neutral_defects_in_HSE06": {"binding_eV": {"HSE06": 3.93}, "with_their_carriers_in_the_crystal": []}, "further_apart_in_r2SCAN": {"charge": -1, "about": "Some pairings beyond nearest neighbours, on the nearest pair's kinds of site, each relaxed once at its spin, with no search. A negative energy means that it's bound more strongly.", "pairings": [{"sites_apart_Å": 3.61, "energy_above_the_nearest_pair_eV": {"r2SCAN": 2.38}}]}}, "stable_charges_in_HSE06": [1, 0, -1, -2], "charge_transition_levels": [{"transition": "(+1/0)", "above_valence_band_eV": {"HSE06": 1.53, "r2SCAN": 1.13, "r2SCAN_in_the_large_cell": 1.13}, "below_conduction_band_in_HSE06_eV": 1.61}, {"transition": "(0/-1)", "above_valence_band_eV": {"HSE06": 2.03, "r2SCAN": 1.69, "r2SCAN_in_the_large_cell": 1.68}, "below_conduction_band_in_HSE06_eV": 1.11}, {"transition": "(-1/-2)", "above_valence_band_eV": {"HSE06": 2.7, "r2SCAN": 2.29, "r2SCAN_in_the_large_cell": 2.28}, "below_conduction_band_in_HSE06_eV": 0.44}], "parts_alone": {"Sc_Si": {"stable_charges_in_HSE06": [0, -1], "charge_transition_levels": [{"transition": "(0/-1)", "above_valence_band_eV": {"HSE06": 0.47, "r2SCAN": 0.23, "r2SCAN_in_the_large_cell": 0.2}, "below_conduction_band_in_HSE06_eV": 2.67}], "levels_at_or_just_beyond_an_edge_in_HSE06": [{"transition": "(+1/0)", "above_valence_band_eV": {"HSE06": -0.04, "r2SCAN": -0.22}, "below_conduction_band_in_HSE06_eV": 3.18}]}, "v_C": {"stable_charges_in_HSE06": [2, 1, 0, -1, -2], "charge_transition_levels": [{"transition": "(+2/+1)", "above_valence_band_eV": {"HSE06": 1.66, "r2SCAN": 1.21, "r2SCAN_in_the_large_cell": 1.21}, "below_conduction_band_in_HSE06_eV": 1.48}, {"transition": "(+1/0)", "above_valence_band_eV": {"HSE06": 1.75, "r2SCAN": 1.45, "r2SCAN_in_the_large_cell": 1.42}, "below_conduction_band_in_HSE06_eV": 1.39}, {"transition": "(0/-1)", "above_valence_band_eV": {"HSE06": 2.72, "r2SCAN": 2.23, "r2SCAN_in_the_large_cell": 2.26}, "below_conduction_band_in_HSE06_eV": 0.42}, {"transition": "(-1/-2)", "above_valence_band_eV": {"HSE06": 2.74, "r2SCAN": 2.35, "r2SCAN_in_the_large_cell": 2.34}, "below_conduction_band_in_HSE06_eV": 0.4}]}}, "states": [{"method": "HSE06, with r²SCAN's change to the finer mesh in its energy", "charge": 1, "stable_for_fermi_levels_eV": [0.0, 1.53], "net_spin_μB": 0, "structure": "One Sc lies on a 4-fold site of Si, with 4 C at 2.11 to 2.90 Å. A 4-fold site of C is empty, 1.63 Å from the Sc.", "energy_eV": {"HSE06": -1246.243}, "of_which_Kumagai_Oba_correction_eV": 0.175, "nearest_atoms": ["Sc 0.68 -0.39 0.23", "Si -0.71 2.28 0.42", "Si -2.34 -0.53 0.41", "Si -0.73 0.42 -2.26", "C 0.87 -2.43 -0.28", "C 2.54 0.46 -0.28", "C 0.86 -0.50 2.38"], "next_state_found": {"method": "HSE06, with r²SCAN's change to the finer mesh in its energy", "higher_by_eV": {"HSE06": 0.18}, "net_spin_μB": 0, "structure": "One Sc lies on a 4-fold site of Si, with 3 C at 2.12 Å. A 4-fold site of C is empty, 1.61 Å from the Sc."}}, {"method": "HSE06, with r²SCAN's change to the finer mesh in its energy", "charge": 0, "stable_for_fermi_levels_eV": [1.53, 2.03], "net_spin_μB": 1, "structure": "One Sc lies 0.35 Å from a 4-fold site of Si, with 4 C at 2.13 to 2.91 Å. A 4-fold site of C is empty, 1.56 Å from the Sc. Its largest moments, in μB, are 0.32 on Si and 0.16 on Sc.", "energy_eV": {"HSE06": -1244.71}, "of_which_Kumagai_Oba_correction_eV": 0, "nearest_atoms": ["Sc 0.66 -0.38 0.19", "Si -0.73 2.17 0.50", "Si -2.25 -0.45 0.49", "Si -0.66 0.38 -2.20", "C 2.56 0.45 -0.25", "C 0.89 -2.44 -0.26", "C 0.86 -0.50 2.39"], "next_state_found": {"method": "HSE06, with r²SCAN's change to the finer mesh in its energy", "higher_by_eV": {"HSE06": 0.22}, "net_spin_μB": 1, "structure": "One Sc lies 0.30 Å from a 4-fold site of Si, with 3 C at 2.13 to 2.17 Å. A 4-fold site of C is empty, 1.59 Å from the Sc. Its largest moments, in μB, are 0.33 on Si and 0.17 on Sc."}}, {"method": "HSE06, with r²SCAN's change to the finer mesh in its energy", "charge": -1, "stable_for_fermi_levels_eV": [2.03, 2.7], "net_spin_μB": 0, "structure": "One Sc lies 0.42 Å from a 4-fold site of Si, with 4 C at 2.14 to 2.91 Å and 1 Si at 2.70 Å. A 4-fold site of C is empty, 1.51 Å from the Sc.", "energy_eV": {"HSE06": -1242.681}, "of_which_Kumagai_Oba_correction_eV": 0.149, "nearest_atoms": ["Sc 0.00 0.74 0.17", "Si -1.41 -1.70 0.55", "Si 1.41 -1.69 0.56", "Si -0.01 -0.72 -2.11", "C 1.67 2.02 -0.24", "C -1.67 2.01 -0.24", "C 0.00 1.00 2.41"], "next_state_found": {"method": "HSE06, with r²SCAN's change to the finer mesh in its energy", "higher_by_eV": {"HSE06": 0.04}, "net_spin_μB": 2, "structure": "One Sc lies 0.38 Å from a 4-fold site of Si, with 4 C at 2.16 to 2.95 Å and 1 Si at 2.77 Å. A 4-fold site of C is empty, 1.52 Å from the Sc. Its largest moments, in μB, are 0.36 on Sc, 0.32 on Si, 0.31 on Si and 0.29 on Si."}}, {"method": "HSE06, with r²SCAN's change to the finer mesh in its energy", "charge": -2, "stable_for_fermi_levels_eV": [2.7, 3.14], "net_spin_μB": 1, "structure": "One Sc lies 0.43 Å from a 4-fold site of Si, with 4 C at 2.18 to 2.95 Å and 3 Si at 2.67 to 2.73 Å. A 4-fold site of C is empty, 1.47 Å from the Sc. Its largest moments, in μB, are 0.22 on Sc, 0.20 on Si and 0.20 on Si.", "energy_eV": {"HSE06": -1239.982}, "of_which_Kumagai_Oba_correction_eV": 0.62, "nearest_atoms": ["Sc 0.00 0.71 0.18", "Si -1.45 -1.58 0.49", "Si 1.46 -1.57 0.50", "Si -0.01 -0.69 -2.09", "C -1.69 2.02 -0.26", "C 1.69 2.02 -0.26", "C 0.00 1.03 2.42"], "next_state_found": {"method": "HSE06, with r²SCAN's change to the finer mesh in its energy", "higher_by_eV": {"HSE06": 0.22}, "net_spin_μB": 1, "structure": "One Sc lies 0.40 Å from a 4-fold site of Si, with 3 C at 2.18 to 2.21 Å and 3 Si at 2.70 to 2.72 Å. A 4-fold site of C is empty, 1.48 Å from the Sc. Its largest moments, in μB, are 0.22 on Si, 0.20 on Sc and 0.20 on Si."}}, {"method": "HSE06, with r²SCAN's change to the finer mesh in its energy", "charge": -3, "stable_for_fermi_levels_eV": null, "net_spin_μB": 0, "structure": "One Sc lies 0.44 Å from a 4-fold site of Si, with 3 C at 2.20 to 2.26 Å and 3 Si at 2.64 to 2.65 Å. A 4-fold site of C is empty, 1.46 Å from the Sc.", "energy_eV": {"HSE06": -1236.688}, "of_which_Kumagai_Oba_correction_eV": 1.417}], "search": {"charges_tried": [-5, -4, -3, -2, -1, 0, 1, 2, 3], "r2SCAN_relaxations_in_the_small_cell": 482, "r2SCAN_relaxations_in_the_main_cell": 79, "HSE06_relaxations": 16}, "host_crystal": {"lattice": "relaxed in r²SCAN", "primitive_cell_Å": ["3.0775 0.0000 0.0000", "-1.5388 2.6652 0.0000", "0.0000 0.0000 10.0765"], "atoms_Å": ["Si 0.0000 0.0000 10.0762", "Si 0.0000 0.0000 5.0380", "Si 0.0000 1.7768 2.5194", "Si 1.5388 0.8884 7.5577", "C 0.0000 0.0000 1.8885", "C 0.0000 0.0000 6.9268", "C 0.0000 1.7768 4.4143", "C 1.5388 0.8884 9.4526"], "static_permittivity_in_r2SCAN_xx_yy_zz": [9.7, 9.7, 10.4], "supercells": {"small": {"atoms": 96, "nearest_image_Å": 10.7}, "main": {"atoms": 160, "nearest_image_Å": 12.3, "matrix": [[0, 4, 0], [2, -1, -1], [-5, -2, 0]], "k_point": [0.188, 0.145, 0.25]}, "large": {"atoms": 320, "nearest_image_Å": 15.9}}}, "notes_on_the_results": {"notes_with_values_in_HSE06_unless_they_name_another_method": ["Sc_Si–v_C(-1) has another spin within 0.1 eV, so its spin is undecided.", "Sc_Si(+1) has another spin within 0.1 eV, so its spin is undecided."]}, "run_times": ["search of many r²SCAN relaxations, four at a time, in the small cell, 14 runs (95 to 96 atoms): 563 to 1,241 s each on 16 vCPUs (AMD EPYC).", "r²SCAN relaxation, in the main cell, 81 runs: 26 to 196 s each on 8 vCPUs (AMD EPYC, Intel Xeon).", "HSE06 band edges, in the primitive cell (8 atoms): 8 s on 32 vCPUs (AMD EPYC).", "r²SCAN band edges, in the primitive cell, 2 runs (8 atoms): 6 to 10 s each on 32 vCPUs (AMD EPYC).", "HSE06 relaxation, in the main cell, 17 runs: 5 to 15 s each on one H100.", "r²SCAN single point, in the main cell on 2×2×2 k-points, 28 runs: 30 to 120 s each on 16 vCPUs (AMD EPYC, Intel Xeon).", "r²SCAN single point, in the main cell, 13 runs: 21 to 88 s each on 8 vCPUs (AMD EPYC, Intel Xeon).", "r²SCAN relaxation, in the large cell: 31 s on 32 vCPUs (AMD EPYC).", "r²SCAN relaxation, in the large cell, 5 runs: 5 to 7 s each on one H100."]}